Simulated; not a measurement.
{"formula": "GeSe2", "space_group": "I-42d", "property": "core-level shift in X-ray photoemission", "of": {"line": "Se 3d", "reference": "2H-NbSe₂, in space group 194"}, "method": {"name": "r²SCAN without spin–orbit coupling, with a core electron taken out of one atom in a supercell of 48 atoms, and the valence electrons relaxed (ΔSCF). Our own script subtracts the reference crystal's result", "program": "VASP 6.6.1, with our DFT code and pydefect 0.10.1 for a charged supercell's images", "known_error": "In our tests on 31 lines of mostly covalent crystals with a gap and no oxygen or halogen, it missed the measured shifts by 0.3 eV on average, usually too high, and by about 0.9 in diamond, AlN and ZnS, while in ionic oxides most shifts were about 1 eV too high."}, "notes": ["The hole leaves the supercell charged. The screening part includes a correction of +0.28 eV for its periodic images, with the electrons' permittivity of 6.8 to 7.2 that our DFT code gives in r²SCAN.", "Counted from the valence band's top, as the known error's measurements of such crystals are too, a shift tells as much of that top as of the atom's charge. Counted from the Fermi level, as most spectra are, the line would lie higher by up to that top's real distance from the conduction band. The top is r²SCAN's, whose error differs between kinds of state, so a small shift between two crystals with unlike tops may be the functional's.", "A positive shift is a higher binding energy than the reference's. The initial-state part is from the level's depth in the ground state, and the screening part is positive where the hole is screened less well than in the reference. Satellites, vibrations and surfaces are left out.", "The level's depth is from the crystal's own cell, and the screening part from two runs of the supercell with the same settings, with the hole and without. There the hole's atom is a species of its own, and the others may have softer PAW files.", "The reference was calculated at its measured structure.", "The remaining notes are on the crystal's structure and ground state.", "The gap in r²SCAN+rVV10 is typically 20 to 30% too narrow, by our tests."], "values": {"binding_energy_from_the_valence_band_top_eV": 53.56, "binding_energy_shift_eV": 0.46, "initial_state_part_eV": -0.15, "screening_part_eV": 0.61, "counted_from": "the valence band's top", "reference_counted_from": "the Fermi level"}, "structure": {"cell": {"a": 5.798, "c": 9.629}, "sites": [["Ge", "4a", 0, 0, 0], ["Se", "8d", 0.2474, 0.25, 0.125]], "relaxed_in": "r²SCAN+rVV10", "starting_structure": "a calculated one from the Materials Project"}, "ground_state": {"method": "r²SCAN+rVV10", "program": "our DFT code", "energy_above_hull_meV_per_atom": 0, "magnetic_order": "none"}, "run_times": {"this_property": ["Our DFT code, r²SCAN DFPT permittivity and Born charges with their ground state (6 atoms, 5×5×5 k-mesh, 6×6×6 k-mesh for the field's response in a reduced basis): 4.6 min on 4 vCPUs (Intel Xeon).", "pydefect, image-charge correction: 3 s on 4 vCPUs (AMD EPYC).", "Its runs, timed or not, include those on its reference."]}}